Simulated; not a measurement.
{"series": "Loss of CO from MCp(vtms)(CO) as a neutral molecule, in the gas", "what_changes": "the central atom, M", "about": "These values are gathered from the members' own records, and the series may have further members that aren't given here. A pair of members is compared in the methods that have both. The methods disagree on it if two put it in opposite orders, each by more than any stated margin, and it's otherwise too close to tell if one is within that margin. Signs are counted likewise. A percentage is null where the mean size is within the margin. Agreement between methods doesn't show that they're right.", "quantities": [{"quantity": "the reaction's enthalpy at 298 K, in kJ/mol", "methods_and_checks": ["Single points, in Gaussian bases, on PBE0-D3(BJ) structures, with shared vibrational and spin–orbit terms. CCSD(T) is in a triple-zeta basis, with MP2's correction to quadruple zeta. A member may never have been made. The check that follows covers only the members that are marked as within it. On 25 measured binding enthalpies of neutral ligands (mostly CO on transition metals, and amines and ethers on group 13), ωB97M-V is off by a mean of 13 kJ/mol (12%), and misses the marks that were set beforehand."], "members": [{"member": "CoCp(vtms)(CO)", "note": "It's within the check. Without the double hybrid the functionals' values of the reaction energy still span 91 kJ/mol, and no CCSD(T) decides between them. Its own record has more doubts.", "ωB97M-V": 74.5, "PBE0-D3(BJ)": 100.2, "r²SCAN-D4": 166.0, "ωB97M(2)": 281.8}, {"member": "RhCp(vtms)(CO)", "ωB97M-V": 151.7, "PBE0-D3(BJ)": 180.8, "r²SCAN-D4": 197.2, "ωB97M(2)": 167.0, "CCSD(T)": 161.9}, {"member": "IrCp(vtms)(CO)", "ωB97M-V": 200.3, "PBE0-D3(BJ)": 229.7, "r²SCAN-D4": 245.5, "ωB97M(2)": 210.3, "CCSD(T)": 207.4}], "agreement": {"margin": 4.0, "all methods": {"on_each_member's_sign": {"agree": 3, "disagree": 0}, "on_each_pair's_order": {"agree": 1, "disagree": 2}}, "PBE0-D3(BJ) against ωB97M-V": {"on_each_member's_sign": {"agree": 3, "disagree": 0}, "on_each_pair's_order": {"agree": 3, "disagree": 0}, "mean_difference": 28.1, "mean_absolute_difference_as_percent_of_the_mean_size": 19.7, "mean_absolute_difference_in_changes_between_members_as_percent_of_their_mean_size": 2.9}, "r²SCAN-D4 against ωB97M-V": {"on_each_member's_sign": {"agree": 3, "disagree": 0}, "on_each_pair's_order": {"agree": 3, "disagree": 0}, "mean_difference": 60.7, "mean_absolute_difference_as_percent_of_the_mean_size": 42.7, "mean_absolute_difference_in_changes_between_members_as_percent_of_their_mean_size": 36.8}, "ωB97M(2) against ωB97M-V": {"on_each_member's_sign": {"agree": 3, "disagree": 0}, "on_each_pair's_order": {"agree": 1, "disagree": 2}, "mean_difference": 77.5, "mean_absolute_difference_as_percent_of_the_mean_size": 54.5, "mean_absolute_difference_in_changes_between_members_as_percent_of_their_mean_size": 156.8}, "CCSD(T) against ωB97M-V": {"on_each_member's_sign": {"agree": 2, "disagree": 0}, "on_each_pair's_order": {"agree": 1, "disagree": 0}, "mean_difference": 8.65, "mean_absolute_difference_as_percent_of_the_mean_size": 4.9, "mean_absolute_difference_in_changes_between_members_as_percent_of_their_mean_size": 6.4}}}, {"quantity": "the length of the bond that breaks, in Å", "methods_and_checks": ["Relaxed in PBE0-D3(BJ), in the DFT code. On 33 measured gas-phase bond lengths, PBE0-D3(BJ) is off by a mean of 0.009 Å (0.5%), and passes the marks that were set beforehand."], "members": [{"member": "CoCp(vtms)(CO)", "PBE0-D3(BJ)": 1.719}, {"member": "RhCp(vtms)(CO)", "PBE0-D3(BJ)": 1.821}, {"member": "IrCp(vtms)(CO)", "PBE0-D3(BJ)": 1.818}]}]}